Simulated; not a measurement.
{"material": "amorphous Mg₀.₆Hf₀.₄O₁.₄ on monolayer MoS₂", "family": "amorphous insulators on monolayer channels", "design": {"channel": "MoS2", "host": "Mg", "guest": "Hf", "share": 0.4, "nitrogen": 0}, "what": "one periodic stack of amorphous Mg₀.₆Hf₀.₄O₁.₄ and monolayer MoS₂, with two interfaces", "formula": "Hf21Mg31Mo12H8O77S24", "method": "A stack is periodic, with one perfect trigonal prismatic sheet of 12 formula units between the two faces of a film of the insulator. The film was melted and quenched alone by the learned potential PET-MAD, with every mass set to 25 u, and four hydrogens on each face, which extra anions balance (two H₂O in an oxide). Restraints kept it within 21 Å, the anions apart, and each hydrogen on an anion near its face. That potential, with D3's dispersion, laid the sheet on the film and set the stack's height. Then r²SCAN+rVV10 relaxed its atoms for up to about eight steps at Γ, and r²SCAN at one other k-point lined up the sheet and the film's middle by the potentials at their atoms. The insulator's edges are medians over 6 cells of the glass alone, which PET-MAD quenched and r²SCAN relaxed. They are from PBE0 with 1/ε∞ of exact exchange, in one snapshot of PET-MAD's zero-point and 300 K vibrations. The sheet is cut from the 2H crystal, as r²SCAN+rVV10 relaxes that. Its edges are the free sheet's in HSE06, each moved as spin–orbit coupling moves r²SCAN's. The code is our DFT code, but for the crystal, the spin–orbit shifts and the glass's ε∞, which are VASP's.", "check_against_measurements": {"summary": "This method failed its check, against 20 barriers for holes by photoemission on MoS₂ and WS₂ of one or more layers. A change of insulator was 1.31 eV off (root mean square), where 0.5 was allowed and predicting no change gives 1.28. The values were 1.0 eV off, and the worst, one each of TiO₂ and ZnO, 2.5 eV. Three changes of channel on silica were 0.95 eV off, against 0.57. Six conduction edges by internal photoemission were from 0.4 eV too low to 1.4 eV too high. These figures are from before hydrogen was tethered to the anions in the melt. The channel's gap, which the barrier for electrons subtracts, is unchecked, as are the density, the permittivity and the bonds.", "properties": {}}, "caveats": ["The barriers rest on the dipoles of the film's faces, which the potential and the assumed amount of hydrogen set, and the standard errors leave that out. The potential feels no long-range field, and nothing keeps a film unpolarised. So a stack's barriers are for the film's middle, between faces whose own can differ by 2 eV. An insulator that is grown on a sheet may meet it quite differently, and its screening of the sheet's gap isn't included.", "A stack has a gap if r²SCAN gives it over 0.3 eV at its one k-point. The others are averaged in, and the mean is unsound if they are the majority.", "By our own rule, a cell is partly crystallised if its cations' strongest Bragg peak is over half a perfect crystal's. Glassy ones have 0.15 to 0.4 of it, and some lie between.", "The hybrid's gaps of these glasses can miss those of real films by about 2 eV either way. Silica's is 9.9 eV against a measured 8.9 (Afanas'ev and Stesmans, 2000).", "The quick quench leaves defects in some films, such as molecules of water, or silicon with under four anions."], "this_stack": {"electron_barrier_ev": 3.139, "hole_barrier_ev": 0.983, "r2scan_gap_at_one_k_point_ev": 1.103}, "mean_of_all_stacks": {"electron_barrier_ev": 3.024, "hole_barrier_ev": 1.099, "percent_with_a_gap": 100.0}, "partly_crystallised": false, "strongest_bragg_peak_of_the_cations": 0.208, "closest_pair_across_without_hydrogen": {"atoms": "S–Mg", "angstrom": 3.02}, "hydrogens_on_no_anion": 0, "oxygens_with_two_or_more_hydrogens": 1, "quench_ps": 15.3, "structure_from_learned_potential": {"lattice_angstrom": [[11.0, 0.0, 0.0], [-5.5, 9.526, 0.0], [0.0, 0.0, 24.23]], "sites_fractional": [["Mo", 0.1748, 0.6642, 0.06], ["S", 0.8407, 0.3305, 0.9969], ["S", 0.8407, 0.3318, 0.1248], ["Mo", 0.3403, 0.9965, 0.0607], ["S", 0.008, 0.6635, 0.9956], ["S", 0.0099, 0.6665, 0.1234], ["Mo", 0.174, 0.1619, 0.0606], ["S", 0.8398, 0.8293, 0.9954], ["S", 0.8403, 0.83, 0.1234], ["Mo", 0.3404, 0.4965, 0.0611], ["S", 0.0082, 0.1638, 0.9963], ["S", 0.0068, 0.1599, 0.1244], ["Mo", 0.5067, 0.8296, 0.0605], ["S", 0.1737, 0.4959, 0.9966], ["S", 0.1729, 0.4977, 0.1248], ["Mo", 0.5076, 0.3298, 0.0614], ["S", 0.1755, 0.9979, 0.9957], ["S", 0.1739, 0.9966, 0.1247], ["Mo", 0.6734, 0.6636, 0.0604], ["S", 0.341, 0.3296, 0.9974], ["S", 0.3399, 0.3293, 0.1252], ["Mo", 0.8408, 0.9958, 0.0593], ["S", 0.5068, 0.6633, 0.9967], ["S", 0.5076, 0.6636, 0.1248], ["Mo", 0.6733, 0.1629, 0.0608], ["S", 0.3408, 0.8306, 0.9961], ["S", 0.3403, 0.8302, 0.1248], ["Mo", 0.8413, 0.4984, 0.0607], ["S", 0.5073, 0.1632, 0.9969], ["S", 0.5065, 0.1625, 0.1252], ["Mo", 0.0084, 0.8314, 0.0594], ["S", 0.674, 0.4976, 0.9974], ["S", 0.6748, 0.4984, 0.125], ["Mo", 0.0072, 0.3293, 0.061], ["S", 0.6733, 0.9966, 0.9962], ["S", 0.6762, 0.9964, 0.1236], ["Mg", 0.8198, 0.5674, 0.476], ["Mg", 0.3822, 0.9488, 0.6283], ["Hf", 0.4804, 0.2869, 0.4199], ["Mg", 0.7121, 0.7408, 0.7505], ["O", 0.1589, 0.546, 0.7453], ["O", 0.5458, 0.1747, 0.7851], ["O", 0.2372, 0.5663, 0.4061], ["Hf", 0.1815, 0.2162, 0.7489], ["O", 0.0357, 0.2283, 0.7961], ["Mg", 0.0571, 0.952, 0.4273], ["O", 0.8542, 0.2513, 0.5403], ["Hf", 0.2385, 0.0915, 0.3156], ["Hf", 0.5362, 0.5512, 0.5153], ["O", 0.8436, 0.2572, 0.6646], ["Mg", 0.0072, 0.4419, 0.5278], ["O", 0.7763, 0.9657, 0.5111], ["Mg", 0.7659, 0.3266, 0.3843], ["O", 0.3424, 0.7542, 0.6613], ["Mg", 0.0181, 0.9082, 0.773], ["O", 0.6183, 0.429, 0.4842], ["O", 0.6444, 0.7581, 0.3604], ["Mg", 0.9521, 0.1471, 0.5525], ["O", 0.7569, 0.7116, 0.4815], ["O", 0.2127, 0.066, 0.7888], ["O", 0.0257, 0.7299, 0.7675], ["O", 0.8873, 0.6714, 0.3399], ["O", 0.9834, 0.5774, 0.6706], ["O", 0.6056, 0.1967, 0.4385], ["O", 0.0723, 0.9235, 0.3448], ["Mg", 0.5246, 0.3728, 0.6664], ["Mg", 0.7284, 0.2391, 0.5999], ["O", 0.2448, 0.9518, 0.2663], ["O", 0.9866, 0.8046, 0.5932], ["O", 0.8811, 0.9858, 0.6113], ["O", 0.1356, 0.4681, 0.5965], ["O", 0.3499, 0.871, 0.7606], ["O", 0.4708, 0.681, 0.2611], ["Mg", 0.0888, 0.7532, 0.5347], ["O", 0.0218, 0.2642, 0.3639], ["Mg", 0.5618, 0.6838, 0.6347], ["O", 0.8046, 0.9823, 0.2913], ["O", 0.694, 0.6461, 0.269], ["Mg", 0.6809, 0.2536, 0.8462], ["O", 0.4425, 0.5017, 0.6688], ["O", 0.1505, 0.1935, 0.5886], ["O", 0.6626, 0.3269, 0.239], ["Hf", 0.1958, 0.3526, 0.4076], ["O", 0.5278, 0.0729, 0.6819], ["Mg", 0.2764, 0.6714, 0.5852], ["O", 0.8413, 0.378, 0.787], ["O", 0.3737, 0.1516, 0.4913], ["Mg", 0.3472, 0.6985, 0.4658], ["O", 0.9509, 0.8716, 0.2476], ["Mg", 0.5152, 0.4339, 0.8256], ["Hf", 0.8311, 0.8211, 0.3266], ["O", 0.383, 0.885, 0.4457], ["O", 0.1619, 0.6236, 0.498], ["O", 0.6668, 0.3885, 0.6037], ["Mg", 0.5969, 0.8725, 0.2866], ["O", 0.4081, 0.3582, 0.5634], ["Hf", 0.2757, 0.4006, 0.6138], ["O", 0.4116, 0.6006, 0.5714], ["O", 0.0262, 0.0379, 0.7093], ["O", 0.2261, 0.1744, 0.4029], ["O", 0.9155, 0.5629, 0.5469], ["O", 0.1687, 0.3462, 0.6875], ["O", 0.2806, 0.8498, 0.5633], ["O", 0.305, 0.4361, 0.3368], ["Hf", 0.2271, 0.2049, 0.5107], ["Mg", 0.699, 0.1103, 0.4952], ["Hf", 0.0722, 0.7737, 0.2886], ["O", 0.5585, 0.1051, 0.5566], ["O", 0.6865, 0.3928, 0.707], ["Mg", 0.0263, 0.3957, 0.7939], ["O", 0.1501, 0.1727, 0.269], ["Hf", 0.312, 0.6247, 0.3233], ["Mg", 0.8434, 0.092, 0.3652], ["O", 0.7278, 0.057, 0.7492], ["Hf", 0.8369, 0.5884, 0.6203], ["O", 0.1789, 0.5209, 0.2645], ["O", 0.1574, 0.6933, 0.3395], ["O", 0.4156, 0.1252, 0.3591], ["O", 0.7746, 0.1496, 0.8678], ["Mg", 0.9944, 0.4655, 0.2437], ["O", 0.3431, 0.4, 0.7836], ["Mg", 0.524, 0.8998, 0.7193], ["Hf", 0.18, 0.7346, 0.7169], ["O", 0.695, 0.1423, 0.3397], ["Hf", 0.3648, 0.0654, 0.7434], ["O", 0.844, 0.8928, 0.795], ["Hf", 0.7388, 0.2074, 0.2624], ["O", 0.8856, 0.9442, 0.3982], ["Hf", 0.0853, 0.6335, 0.419], ["Hf", 0.8295, 0.5572, 0.7514], ["O", 0.3816, 0.3965, 0.458], ["Mg", 0.033, 0.421, 0.6678], ["O", 0.6765, 0.007, 0.4228], ["Hf", 0.857, 0.8554, 0.5501], ["Hf", 0.704, 0.2193, 0.7258], ["O", 0.4464, 0.8405, 0.3373], ["O", 0.0407, 0.769, 0.4547], ["O", 0.2196, 0.926, 0.6782], ["Mg", 0.8308, 0.0014, 0.6905], ["O", 0.5915, 0.3495, 0.8767], ["O", 0.3524, 0.2156, 0.6981], ["O", 0.8005, 0.6725, 0.6913], ["O", 0.9337, 0.2522, 0.2394], ["O", 0.6329, 0.8135, 0.6958], ["O", 0.1096, 0.2926, 0.4876], ["O", 0.5099, 0.6873, 0.4695], ["O", 0.9434, 0.6104, 0.241], ["Mg", 0.1242, 0.3281, 0.2893], ["O", 0.8614, 0.3971, 0.3105], ["O", 0.0523, 0.0064, 0.507], ["Mg", 0.3212, 0.5161, 0.7282], ["Mg", 0.0817, 0.987, 0.6408], ["Hf", 0.7482, 0.4943, 0.2909], ["O", 0.5796, 0.0109, 0.2379], ["Mg", 0.8456, 0.0634, 0.8123], ["Mg", 0.9607, 0.0716, 0.2375], ["O", 0.6333, 0.404, 0.3623], ["O", 0.9054, 0.4685, 0.4342], ["Hf", 0.5057, 0.0093, 0.3849], ["Mg", 0.3933, 0.9909, 0.5101], ["O", 0.4111, 0.4983, 0.88], ["O", 0.6867, 0.5757, 0.7921], ["O", 0.6914, 0.6626, 0.5827], ["Mg", 0.5412, 0.2803, 0.542], ["Hf", 0.6943, 0.8368, 0.4386], ["H", 0.8898, 0.8024, 0.2211], ["H", 0.4858, 0.9934, 0.231], ["H", 0.5992, 0.6333, 0.2663], ["H", 0.4315, 0.645, 0.2254], ["H", 0.3354, 0.4504, 0.8524], ["H", 0.3771, 0.4535, 0.9154], ["H", 0.6179, 0.3976, 0.9116], ["H", 0.771, 0.1234, 0.9058]]}, "structure_after_r2scan": {"lattice_angstrom": [[11.0, 0.0, 0.0], [-5.5, 9.526, 0.0], [0.0, 0.0, 24.23]], "sites_fractional": [["Mo", 0.2306, 0.6763, 0.0592], ["S", 0.897, 0.3431, 0.9959], ["S", 0.8972, 0.3474, 0.1245], ["Mo", 0.3969, 0.0095, 0.0599], ["S", 0.0645, 0.6769, 0.9945], ["S", 0.0654, 0.6782, 0.1235], ["Mo", 0.2301, 0.1756, 0.0606], ["S", 0.8969, 0.8433, 0.9945], ["S", 0.8966, 0.8416, 0.1225], ["Mo", 0.3967, 0.5093, 0.0603], ["S", 0.0643, 0.1774, 0.9959], ["S", 0.0623, 0.1746, 0.1251], ["Mo", 0.5632, 0.8426, 0.0603], ["S", 0.2292, 0.5079, 0.9957], ["S", 0.2307, 0.5107, 0.1247], ["Mo", 0.564, 0.3428, 0.0602], ["S", 0.2315, 0.0113, 0.9952], ["S", 0.2297, 0.0085, 0.1246], ["Mo", 0.7294, 0.6761, 0.0591], ["S", 0.3964, 0.3418, 0.9964], ["S", 0.3976, 0.3428, 0.1251], ["Mo", 0.8971, 0.0096, 0.0594], ["S", 0.562, 0.6762, 0.9953], ["S", 0.5641, 0.6761, 0.1244], ["Mo", 0.7302, 0.1769, 0.0608], ["S", 0.3977, 0.8434, 0.9953], ["S", 0.3958, 0.8419, 0.1244], ["Mo", 0.8975, 0.5117, 0.0594], ["S", 0.5645, 0.1761, 0.9958], ["S", 0.5622, 0.1759, 0.1246], ["Mo", 0.0647, 0.8436, 0.0589], ["S", 0.7299, 0.5097, 0.9954], ["S", 0.7307, 0.5111, 0.1242], ["Mo", 0.0632, 0.3431, 0.0608], ["S", 0.7297, 0.0099, 0.9962], ["S", 0.7314, 0.0091, 0.1247], ["Mg", 0.8065, 0.5643, 0.4762], ["Mg", 0.3596, 0.9419, 0.6306], ["Hf", 0.4693, 0.2861, 0.4202], ["Mg", 0.6959, 0.7362, 0.7519], ["O", 0.1419, 0.5407, 0.7464], ["O", 0.5256, 0.1718, 0.7872], ["O", 0.2257, 0.5665, 0.4058], ["Hf", 0.1614, 0.2092, 0.7492], ["O", 0.0169, 0.2232, 0.7967], ["Mg", 0.0441, 0.9501, 0.4278], ["O", 0.8413, 0.2482, 0.5408], ["Hf", 0.2253, 0.0897, 0.3174], ["Hf", 0.5207, 0.5477, 0.5152], ["O", 0.8247, 0.2489, 0.6657], ["Mg", 0.9943, 0.4383, 0.528], ["O", 0.7601, 0.9614, 0.5113], ["Mg", 0.7529, 0.3248, 0.3836], ["O", 0.3229, 0.7491, 0.6628], ["Mg", 0.9994, 0.9019, 0.7756], ["O", 0.6049, 0.4262, 0.4842], ["O", 0.6289, 0.7546, 0.3596], ["Mg", 0.937, 0.1427, 0.5536], ["O", 0.7438, 0.7095, 0.4811], ["O", 0.1932, 0.0607, 0.7907], ["O", 0.0065, 0.724, 0.7688], ["O", 0.8742, 0.6679, 0.338], ["O", 0.9627, 0.5699, 0.6722], ["O", 0.595, 0.1968, 0.4377], ["O", 0.0591, 0.9203, 0.345], ["Mg", 0.5058, 0.3659, 0.6679], ["Mg", 0.715, 0.2376, 0.5998], ["O", 0.2345, 0.9516, 0.2671], ["O", 0.9707, 0.8, 0.593], ["O", 0.8659, 0.9809, 0.6116], ["O", 0.1196, 0.4652, 0.5974], ["O", 0.3301, 0.8652, 0.7627], ["O", 0.4591, 0.6804, 0.2593], ["Mg", 0.0741, 0.7491, 0.5346], ["O", 0.0102, 0.2634, 0.363], ["Mg", 0.5492, 0.6782, 0.6355], ["O", 0.7928, 0.9803, 0.2917], ["O", 0.6817, 0.6441, 0.267], ["Mg", 0.6649, 0.249, 0.8465], ["O", 0.426, 0.4965, 0.6693], ["O", 0.1343, 0.192, 0.5883], ["O", 0.6566, 0.3266, 0.2363], ["Hf", 0.1848, 0.3532, 0.4072], ["O", 0.5067, 0.0663, 0.6836], ["Mg", 0.2619, 0.6681, 0.5863], ["O", 0.8235, 0.3716, 0.788], ["O", 0.3595, 0.1498, 0.4906], ["Mg", 0.3331, 0.6968, 0.4669], ["O", 0.9383, 0.8702, 0.2477], ["Mg", 0.4996, 0.4216, 0.8239], ["Hf", 0.8169, 0.8178, 0.3273], ["O", 0.3721, 0.884, 0.4462], ["O", 0.1468, 0.6207, 0.4979], ["O", 0.6511, 0.3851, 0.6045], ["Mg", 0.5852, 0.8712, 0.2859], ["O", 0.3921, 0.3553, 0.5628], ["Hf", 0.2594, 0.3973, 0.6139], ["O", 0.3974, 0.598, 0.5718], ["O", 0.0051, 0.031, 0.7108], ["O", 0.2093, 0.1715, 0.4023], ["O", 0.9004, 0.5583, 0.5471], ["O", 0.1525, 0.3414, 0.6878], ["O", 0.2659, 0.8467, 0.5638], ["O", 0.2953, 0.4372, 0.3364], ["Hf", 0.2123, 0.2034, 0.5105], ["Mg", 0.6858, 0.1088, 0.4953], ["Hf", 0.0606, 0.7736, 0.288], ["O", 0.5459, 0.105, 0.5558], ["O", 0.6648, 0.3835, 0.7088], ["Mg", 0.0091, 0.3912, 0.7944], ["O", 0.1398, 0.171, 0.2689], ["Hf", 0.301, 0.6253, 0.3233], ["Mg", 0.8316, 0.0902, 0.3658], ["O", 0.7071, 0.0497, 0.7505], ["Hf", 0.8203, 0.5857, 0.6198], ["O", 0.171, 0.521, 0.2629], ["O", 0.143, 0.689, 0.3385], ["O", 0.4017, 0.1226, 0.3602], ["O", 0.7528, 0.1408, 0.8692], ["Mg", 0.9848, 0.4668, 0.246], ["O", 0.3254, 0.3943, 0.7846], ["Mg", 0.5034, 0.8917, 0.7206], ["Hf", 0.1605, 0.7284, 0.7187], ["O", 0.6807, 0.1391, 0.3386], ["Hf", 0.3449, 0.059, 0.7455], ["O", 0.8258, 0.8857, 0.7984], ["Hf", 0.7299, 0.2062, 0.2621], ["O", 0.8714, 0.9395, 0.3984], ["Hf", 0.0722, 0.6318, 0.4185], ["Hf", 0.8119, 0.5499, 0.751], ["O", 0.3691, 0.3945, 0.4567], ["Mg", 0.0151, 0.415, 0.6685], ["O", 0.6645, 0.0056, 0.4225], ["Hf", 0.8425, 0.8523, 0.5495], ["Hf", 0.6833, 0.2117, 0.7265], ["O", 0.4345, 0.8417, 0.3359], ["O", 0.0277, 0.767, 0.4544], ["O", 0.1984, 0.9191, 0.68], ["Mg", 0.8116, 0.9995, 0.6897], ["O", 0.5791, 0.3472, 0.8794], ["O", 0.3323, 0.2087, 0.6995], ["O", 0.7804, 0.6657, 0.6914], ["O", 0.9239, 0.2492, 0.2383], ["O", 0.6152, 0.8079, 0.6968], ["O", 0.0996, 0.2956, 0.4874], ["O", 0.4956, 0.6848, 0.4697], ["O", 0.9345, 0.6111, 0.2389], ["Mg", 0.1172, 0.3285, 0.2888], ["O", 0.8489, 0.3954, 0.3097], ["O", 0.0369, 0.0047, 0.5071], ["Mg", 0.3049, 0.5111, 0.7289], ["Mg", 0.0602, 0.9781, 0.6425], ["Hf", 0.7347, 0.4923, 0.29], ["O", 0.5727, 0.0101, 0.2345], ["Mg", 0.8267, 0.0573, 0.8129], ["Mg", 0.9502, 0.0697, 0.2395], ["O", 0.62, 0.4011, 0.3603], ["O", 0.8919, 0.468, 0.4328], ["Hf", 0.4933, 0.0079, 0.3851], ["Mg", 0.3784, 0.9887, 0.5107], ["O", 0.401, 0.4953, 0.8789], ["O", 0.671, 0.5695, 0.7929], ["O", 0.6767, 0.6578, 0.5823], ["Mg", 0.5261, 0.278, 0.5424], ["Hf", 0.6794, 0.8334, 0.4386], ["H", 0.8742, 0.798, 0.2227], ["H", 0.477, 0.9922, 0.2332], ["H", 0.587, 0.6319, 0.2642], ["H", 0.4116, 0.6418, 0.225], ["H", 0.3318, 0.4536, 0.8476], ["H", 0.358, 0.4384, 0.9111], ["H", 0.6241, 0.4156, 0.9081], ["H", 0.7417, 0.1052, 0.9061]]}, "definitions": "The barrier for holes is the channel's valence edge less the insulator's, and that for electrons is the insulator's conduction edge less the channel's. By our own rule, the glass's valence edge passes over one filled level for every 20 anions, which in oxides usually puts it 0.2 to 0.7 eV under the highest, and with nitrogen can put it further. Its conduction edge passes over up to as many empty levels that are spread over fewer than ten atoms.", "run_times": ["r²SCAN and HSE06 on the channel in our DFT code, 2 runs (3 to 12 atoms): 8 to 30 s each on 16 vCPUs (AMD EPYC, Intel Xeon).", "melt, quench and vibrations of the glass with PET-MAD, 6 runs (113 atoms): 3,678 to 3,972 s each on 4 vCPUs (AMD EPYC).", "r²SCAN relaxation of the glass in our DFT code, 6 runs (113 atoms): 161 to 482 s each on 16 vCPUs (AMD EPYC, Intel Xeon).", "levels of the glass in our DFT code, once with HSE06 and twice with dielectric-dependent PBE0, 6 runs (113 atoms): 420 to 601 s each on 16 vCPUs (AMD EPYC).", "melt and quench of the film with PET-MAD, 16 runs (137 atoms): 1,039 to 3,076 s each on 4 vCPUs (AMD EPYC, Intel Xeon).", "relaxation of the sheet on the film with PET-MAD and D3, 16 runs (173 atoms): 224 to 671 s each on 4 vCPUs (AMD EPYC, Intel Xeon).", "r²SCAN+rVV10 relaxation of the stack in our DFT code, 16 runs (173 atoms): 75 to 170 s each on 16 vCPUs (AMD EPYC, Intel Xeon)."]}